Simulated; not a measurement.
{"formula": "LaNiGa2", "space_group": "Cmcm", "property": "relaxed structure and formation energy", "method": {"name": "r²SCAN", "program": "dft", "known_error": "On alloys and other crystals with few anions or none in our tests, it missed measured formation enthalpies by 0.05 eV per atom and volumes by 1.5% on average. Its competing phases and elements may have used any of our builds. Put on one zero, their energies agreed within 0.13 meV per atom in nine of ten, but about one magnetic run in fifty ended in another state."}, "notes": ["A learned potential took the relaxation's first steps, and DFT finished it. No distortion of lower symmetry was looked for, except any that an order of spins or orbitals brings, so the crystal may be unstable against one.", "The hull is built from a list of measured and predicted phases of these elements, in the same method. Most of those were relaxed by a learned potential and then loosely by DFT, which in a few left the potential's cell as it was.", "In our tests the cohesive energies of 22 transition metals missed by 0.4 eV per atom on average, and a compound carries its elements' errors in proportion.", "The states at the Fermi level are averaged over about 0.1 eV.", "The formation energy is relative to double hcp La, ferromagnetic fcc Ni and α-Ga."], "values": {"formation_energy_eV_per_atom": -0.645, "energy_above_hull_meV_per_atom": 27, "cohesive_energy_eV_per_atom": 4.21, "band_gap_eV": 0.0, "states_at_fermi_level_per_eV_per_atom": 0.5, "unenhanced_sommerfeld_coefficient_mJ_per_K2_per_mol_of_atoms": 1.17, "density_g_per_cm3": 7.26, "volume_Å3_per_atom": 19.29, "magnetic_order": "none", "dimensions_of_bonding": 3, "is_polar": false, "nearest_neighbours_Å": {"Ni–Ga": 2.45, "La–Ni": 3.07}, "neighbours": {"La": "3 Ni (1 at 3.07 and 2 at 3.23 Å), 10 Ga (4 at 3.18, 2 at 3.34 and 4 at 3.48 Å) and 2 La at 3.62 Å", "Ni": "6 Ga (2 at 2.45 and 4 at 2.48 Å) and 3 La (1 at 3.07 and 2 at 3.23 Å)", "Ga": "3 Ni (1 at 2.45 and 2 at 2.48 Å), 3 Ga (1 at 2.60 and 2 at 2.84 Å) and 5 La (2 at 3.18, 1 at 3.34 and 2 at 3.48 Å)"}, "lowest_mixture_of_other_formulas": [{"formula": "LaGa2", "space_group": "P6/mmm", "share_of_atoms": 0.5, "formation_energy_eV_per_atom": -0.819, "structure_is_from": "the Materials Project"}, {"formula": "LaNi2Ga3", "space_group": "Cmcm", "share_of_atoms": 0.25, "formation_energy_eV_per_atom": -0.612, "structure_is_by_analogy": true}, {"formula": "LaNi4Ga", "space_group": "Cmmm", "share_of_atoms": 0.25, "formation_energy_eV_per_atom": -0.408, "structure_is_by_analogy": true}], "energy_above_that_mixture_meV_per_atom": 19}, "structure": {"cell": {"a": 4.058, "b": 11.177, "c": 6.804}, "sites": [["La", "4c", 0, 0.0558, 0.25], ["Ni", "4c", 0, 0.781, 0.25], ["Ga", "8f", 0, 0.3315, 0.0586]], "relaxed_in": "r²SCAN", "before_relaxation": {"source": "a calculated one from the Alexandria database", "space_group": "Cmcm", "cell": {"a": 4.106, "b": 11.088, "c": 6.881}, "sites": [["La", "4c", 0, 0.058, 0.25], ["Ni", "4c", 0, 0.7813, 0.25], ["Ga", "8f", 0, 0.3364, 0.0576]]}}, "notes_on_the_results": {"notes": ["The crystal lies 27 meV per atom above another structure of this formula, one from the Materials Project in space group Cmmm. That structure has a formation energy of −0.672 eV per atom and 19.7 Å³ per atom, and is listed with 8 atoms in its primitive cell. On its own mesh of k-points, that structure's gap is zero in r²SCAN. The Materials Project or the COD lists a sample in that space group.", "The relaxed crystal is itself among the listed phases, one built by analogy with a form of TbNiGa₂.", "No lower state came from starting with parallel or opposed spins."]}, "run_times": {"relaxation_and_ground_state": ["The learned potential PET-OMat, first guess at the structure, which DFT may not use (8 atoms): 12 s on 4 vCPUs (AMD EPYC).", "r²SCAN single point, 8 runs (8 atoms): from 13 s (240 k-points, light settings) to 52 s (240 k-points, spin-polarised, light settings) on 4 vCPUs (Intel Xeon), summing to 4.2 min.", "r²SCAN single point, 4 runs (16 atoms, spin-polarised, light settings): from 9 s (144 k-points) to 25 s (120 k-points) on 16 vCPUs, summing to 75 s.", "r²SCAN relaxation, 2 runs (8 atoms): 8 s (600 k-points, 4 steps) and 13 s (240 k-points, 5 steps) on 16 vCPUs.", "r²SCAN single point with band energies (8 atoms, 300 k-points, bands at 244 k-points): 14 s on 16 vCPUs (Intel Xeon).", "Together these used 47 vCPU-minutes."]}}